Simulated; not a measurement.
{"material": "amorphous Ga₂O₃", "defect": "Ge in place of Ga", "method": "These results are calculated by density functional theory, in the hybrid HSE06 unless a key names another functional. The film is modelled by 6 periodic cells, with no surface, which were chosen from 8 for a low energy and a wide gap. First the learned potential PET-MAD-S 1.6 quenched them from the melt at about 50 K/ps, with springs to keep hot anions from pairing. r²SCAN then aged each by keeping whichever of over 100 local disturbances lowered it, and r²SCAN+rVV10 relaxed it to zero stress. Plain r²SCAN then relaxed its atoms once more. Each site is a random Ga atom of a cell. The film only relaxes about the defect, and isn't melted or annealed with it, so an impurity that was there during growth may be bonded otherwise. Our plane-wave PAW DFT code relaxed each charge at fixed volume and spin, first in r²SCAN (500 eV) from distorted starts and from the neighbouring charges' structures, and then in HSE06 (450 eV) from the best of those, at the k-point (¼, ¼, ¼), with Γ too for the band edges. Spin–orbit coupling and zero-point motion are left out. Charged cells have Kumagai and Oba's correction, and vertical levels that of Gake et al., both in our own code, with the film's dielectric constants from perturbation theory in r²SCAN, at Γ in one to three of its cells.", "known_error": "In our tests, mostly on vacancies, H and main-group guests in oxides and nitrides, a site's thermodynamic level in HSE06 moved by 0.05 eV in VASP at the same structures (root mean square), by 0.2 in a cell four times as large, and by 0.2 with 60% more starts, which moved a mean of six sites by 0.1. Most hardly moved, and a few by 1 eV or more. Those starts moved HSE06's vertical levels by 0.4 eV, and formation energies in both HSE06 and r²SCAN by 0.2, apart from two sites in Si₃N₄. Where we compared them, HSE06's gaps of such cells lay from about 1.5 eV under measured ones (SiO₂ and AlN) to about 1 over (Nb₂O₅), so whether a level near an edge is in a real film's gap isn't settled.", "check_against_measurements": "In HSE06, eleven vertical levels in amorphous oxides were 0.9 eV from measured absorption, photoemission and detrapping energies (root mean square), which misses our bar of 0.6, though an absorption also has the attraction that these leave out. The error in a change was 1.2 eV, against 2.1 for predicting none. HSE06's thermodynamic levels in two silicate glasses failed against redox potentials in melts: under 80% of pairs were in order, and changes were worse than predicting none. A melt compensates each charge and these cells don't, and the errors follow the defect's charge, by about 1 eV for each unit.", "definitions": "A level is the Fermi level at which two relaxed charges are equal in energy, whatever barrier lies between them. A vertical level keeps the atoms of its first charge, and has no attraction between electron and hole. Each method's edges are its own highest filled and lowest empty levels of the same cell with nothing added. They can be tail states, and they and the film's own traps can lie on the miscoordinated atoms that a fast quench leaves. U is the level at which a charge gains an electron less that at which it loses one. It is given only at sites where every carrier is on or beside the defect, and the spin on the Ge changes in both steps with no bond between anions made or broken, so its mean needn't be the difference of the mean levels. A carrier counts as spread if under about half of it lies in a sphere of 15 atoms' volume. So small a cell can't hold a shallow, hydrogen-like state. A state with no unpaired electron is spin-restricted. Each method has its own state of each charge, which is the lowest that it found, except that one with a spread carrier has to be 0.7 eV lower to count, and one with a carrier trapped elsewhere 0.5 eV. Charges that weren't tried can be lower, as the film itself can trap further carriers. A bond is any contact within 0.45 Å of the covalent radii's sum that no third atom bridges at over 80°. Formation energies have the Fermi level at the method's own valence edge, and exchange atoms with Ge and α-Ga. They leave out what the glass itself gained, where undoing the defect shows a gain. If the Ge held all the change, its formal valence would be the charge plus 3.", "charges_tried": ["+1", "0", "−1"], "sites": 6, "levels": [{"charges": "+1/0", "above_valence_edge_in_hse06_ev": {"mean": 3.99, "standard_deviation": 0.33, "sites": 5}, "below_conduction_edge_in_hse06_ev": {"mean": -0.24, "standard_deviation": 0.29, "sites": 5}, "above_valence_edge_by_site_in_hse06_ev": [4.56, 3.88, 3.69, 3.94, null, 3.89], "above_valence_edge_in_r2scan_ev": {"mean": 3.06, "standard_deviation": 0.35, "sites": 4}, "notes_on_hse06": ["At 4 of the 6 sites it lies above the conduction edge, so charge 0 is at best metastable.", "At 1 of the 6 sites there is no value, as a carrier is spread over the cell at charge 0."]}, {"charges": "0/−1", "above_valence_edge_in_hse06_ev": {"mean": 3.18, "standard_deviation": 0.35, "sites": 5}, "below_conduction_edge_in_hse06_ev": {"mean": 0.57, "standard_deviation": 0.27, "sites": 5}, "above_valence_edge_by_site_in_hse06_ev": [3.64, 3.03, 3.44, 2.76, null, 3.05], "above_valence_edge_in_r2scan_ev": {"mean": 2.35, "standard_deviation": 0.4, "sites": 4}, "notes_on_hse06": ["At 1 of the 6 sites neither charge is the lowest anywhere in the gap.", "At 1 of the 6 sites there is no value, as a carrier is spread over the cell at charge 0."]}, {"charges": "+1/−1", "above_valence_edge_in_hse06_ev": {"mean": 3.61, "standard_deviation": 0.27, "sites": 6}, "below_conduction_edge_in_hse06_ev": {"mean": 0.13, "standard_deviation": 0.21, "sites": 6}, "above_valence_edge_by_site_in_hse06_ev": [4.1, 3.45, 3.56, 3.35, 3.75, 3.47], "above_valence_edge_in_r2scan_ev": {"mean": 2.7, "standard_deviation": 0.27, "sites": 6}, "notes_on_hse06": ["At 1 of the 6 sites it lies above the conduction edge, so charge −1 is at best metastable."]}], "vertical_levels": [{"from_charge": "0", "to_charge": "+1", "above_valence_edge_in_hse06_ev": {"mean": 1.97, "standard_deviation": 0.42, "sites": 5}, "below_conduction_edge_in_hse06_ev": {"mean": 1.78, "standard_deviation": 0.39, "sites": 5}, "above_valence_edge_by_site_in_hse06_ev": [2.37, 1.82, 1.72, 1.5, null, 2.45], "notes_on_hse06": ["At 1 of the 6 sites there is no value, as a carrier lay away from the defect, the orbital nearest the gap wasn't the defect's, the changed state wasn't found on it, or a calculation failed. The mean leaves such sites out."]}, {"from_charge": "0", "to_charge": "−1", "above_valence_edge_in_hse06_ev": {"mean": 4.25, "sites": 1}, "below_conduction_edge_in_hse06_ev": {"mean": -0.58, "sites": 1}, "above_valence_edge_by_site_in_hse06_ev": [null, null, null, 4.25, null, null], "notes_on_hse06": ["At 5 of the 6 sites there is no value, as a carrier lay away from the defect, the orbital nearest the gap wasn't the defect's, the changed state wasn't found on it, or a calculation failed. The mean leaves such sites out.", "At 1 of the 6 sites it lies within the conduction band."]}, {"from_charge": "−1", "to_charge": "0", "above_valence_edge_in_hse06_ev": {"mean": 1.52, "standard_deviation": 0.42, "sites": 6}, "below_conduction_edge_in_hse06_ev": {"mean": 2.23, "standard_deviation": 0.37, "sites": 6}, "above_valence_edge_by_site_in_hse06_ev": [2.14, 1.47, 1.93, 1.16, 1.12, 1.3]}], "u_by_charge_in_hse06_ev": {"0": {"mean": -0.81, "standard_deviation": 0.34, "sites": 5}}, "states_in_hse06": [{"charge": "+1", "sites_where_it_is_the_lowest_of_the_charges_tried_somewhere_in_the_gap": 6, "sites_by_unpaired_electrons": {"0": 6}, "bonds_of_the_added_Ge": {"O": {"mean_number": 4.8, "mean_length_angstrom": 1.84}}, "formation_energy_in_r2scan_ev": {"mean": -0.71, "standard_deviation": 0.27, "sites": 6}}, {"charge": "0", "sites_by_where_its_carriers_lie": {"on or beside the defect": 5, "some spread over the cell": 1}, "sites_where_it_is_the_lowest_of_the_charges_tried_somewhere_in_the_gap": 0, "sites_by_unpaired_electrons": {"1": 5}, "sites_by_element_with_most_spin": {"Ge": 5}, "spin_on_the_added_Ge_where_the_state_has_unpaired_electrons": {"mean": 0.42, "standard_deviation": 0.05, "sites": 5}, "bonds_of_the_added_Ge": {"O": {"mean_number": 4.4, "mean_length_angstrom": 1.93}}, "formation_energy_in_r2scan_ev": {"mean": 2.31, "standard_deviation": 0.13, "sites": 4}}, {"charge": "−1", "sites_by_where_its_carriers_lie": {"on or beside the defect": 6}, "sites_where_it_is_the_lowest_of_the_charges_tried_somewhere_in_the_gap": 5, "sites_by_unpaired_electrons": {"0": 6}, "bonds_of_the_added_Ge": {"O": {"mean_number": 3.5, "mean_length_angstrom": 1.97}, "Ga": {"mean_number": 0.3, "mean_length_angstrom": 2.64}}, "formation_energy_in_r2scan_ev": {"mean": 4.68, "standard_deviation": 0.38, "sites": 6}}], "film": {"cells": 6, "atoms_in_a_cell": {"Ga": 42, "O": 63}, "atoms_of_all_its_cells_by_number_of_bonds_in_r2scan": {"Ga": {"4": 111, "5": 120, "6": 21}, "O": {"2": 10, "3": 322, "4": 46}}, "density_in_r2scan_rvv10_g_per_cm3": 5.35, "static_dielectric_constant_in_r2scan": 11.3, "electronic_dielectric_constant_in_r2scan": 3.55, "gap_in_hse06_ev": 3.75, "gap_in_r2scan_ev": 2.55, "cells_found_to_trap_one_hole_stably_with_nothing_added_in_hse06": "6 of 6", "level_of_that_hole_above_valence_edge_in_hse06_ev": {"mean": 0.84, "standard_deviation": 0.19, "sites": 6}, "cells_found_to_trap_one_electron_stably_with_nothing_added_in_hse06": "0 of 6"}, "run_times": ["a batch of r²SCAN relaxations in our DFT code, 67 runs (105 atoms): 14 to 734 s each on 16 vCPUs (AMD EPYC, Intel Xeon).", "a batch of r²SCAN single points in our DFT code, 6 runs (105 atoms): 9 to 13 s each on 16 vCPUs (AMD EPYC).", "a batch of HSE06 relaxations in our DFT code, 30 runs (105 atoms): 59 to 587 s each on 16 vCPUs (AMD EPYC).", "a batch of HSE06 single points in our DFT code, 12 runs (105 atoms): 29 to 421 s each on 16 vCPUs (AMD EPYC, Intel Xeon)."]}